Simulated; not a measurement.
{"guest": "Br", "face": "tetragonal MoSi₂(110)", "about": "Br in place of Si, from the face inwards. That bears on whether it gathers at the face of a growing film of MoSi2, or is buried in it. The face was cut from the crystal with a = 3.22, c = 7.87 Å, with Mo and Si outermost.", "method": "Plane-wave PAW DFT in VASP 6.6.1, with its usual datasets at 450 eV. rev-vdW-DF2 made the structures, from the proposals of the learned potential PET-MAD. RPBE, BEEF-vdW and r²SCAN+rVV10 are single points on those, with all lengths scaled to each one's own lattice. The face is an ideal one, in a small cell with no other defect, and energies are electronic unless they say otherwise. The slab is Mo18Si36, 11.4 Å thick with its lowest 18 atoms held, in a cell of 0.54 nm² by 24.9 Å. Its k-mesh is 3×3 for structures and 5×5 for energies, which are extrapolated from a Gaussian smearing of 0.2 eV, and have a dipole correction. The slab's runs have no spin, and each state was tested for a magnet from one start in rev-vdW-DF2. Against rev-vdW-DF2's, lengths are +0.5% in RPBE, +0.0% in BEEF-vdW, -0.5% in r²SCAN+rVV10. The guest is counted from HBr less ½ H2, in the gas, and the atom that it replaces from solid Si, which needn't be in equilibrium with this compound.", "search": "One Si atom was replaced in each of 3 of its planes. At each site, PET-MAD relaxed 32 starts up to 1.5 Å off the site, and DFT the lowest one or two that stayed within 2.4 Å of it and left the other atoms on theirs. Any structure in which whole planes of the film had slid was set aside, even if lower, since these values are for the unfaulted film. The guest may be lower between the atoms, on top of the face, or where a neighbour has filled the site, none of which is sought here, and nor is any barrier.", "known_errors": ["Our check against measurements, mostly quoted ones, had only lone atoms in pure metals, with no halogen and only two on a lattice site. It added the interstitials' zero-point energies. For the deepest H's energy against the enthalpy of solution in the bulk, in 14 cases (H), rev-vdW-DF2 was off by a mean 0.11 eV (24% of their mean size), and by 21% in the changes between them, which met our mark. The first figure is 42% in RPBE, 52% in BEEF-vdW and 23% in r²SCAN+rVV10. For the face's state against the deepest, beside the enthalpy of segregation, in 15 cases (C, S, Si and H), rev-vdW-DF2 was off by a mean 0.29 eV (23% of their mean size), and by 56% in the changes between them, which missed our mark. The first figure is 25% in RPBE, 25% in BEEF-vdW and 30% in r²SCAN+rVV10. Those on a lattice site were off by 0.70 eV (50%) and 0.75 eV (79%), against measurements that we had marked beforehand as weak.", "In random samples, the differences between a case's states and tops moved by a mean 0.01 eV (1% of their mean size) and at most 0.10 eV, in 174 cases, with two more k-points each way in rev-vdW-DF2. Lone atoms' formation energies then moved by a mean 0.01 eV (1% of their mean size) and at most 0.14 eV, in 171 cases. The Bader charges' grid wasn't tested.", "Our DFT code, a second code with its own datasets, differed on the energies between states and tops by a mean 0.02 eV (1% of their mean size) and at most 0.14 eV, in 122 cases, and in r²SCAN+rVV10 by a mean 0.02 eV (1% of their mean size) and at most 0.15 eV, in 122 cases. It didn't repeat the formation energies.", "On lattice sites, a larger slab moved those differences in rev-vdW-DF2 by a mean 0.11 eV (13% of their mean size) and at most 0.53 eV, in 18 cases, and the formation energies by a mean 0.09 eV (5% of their mean size) and at most 0.59 eV, in 20 cases.", "Between the atoms, a larger slab moved those differences in rev-vdW-DF2 by a mean 0.08 eV (4% of their mean size) and at most 0.37 eV, in 9 cases, and the formation energies by a mean 0.05 eV (4% of their mean size) and at most 0.20 eV, in 9 cases.", "With three times the starts, on the same potential, 1 of 119 states and 1 of 15 tops were new or over 0.05 eV lower."], "sites": [{"site_under_the_outermost_atoms_Å": 0.0, "the_guest_lies": "beside or over the vacancy, rather than in it", "formation_energy_eV": {"rev-vdW-DF2": -0.63, "RPBE": -0.2, "BEEF-vdW": -0.58, "r²SCAN+rVV10": -0.66, "range": "0.46 eV, 89% of their mean size", "signs": "agree"}, "energy_over_that_at_4.5_Å_eV": {"rev-vdW-DF2": -4.45, "RPBE": -4.87, "BEEF-vdW": -4.98, "r²SCAN+rVV10": -5.11, "range": "0.66 eV, 14% of their mean size", "signs": "agree"}, "in_rev-vdW-DF2": {"move_off_the_site_Å": 2.14, "height_over_the_clean_face's_outermost_atoms_Å": 1.81, "nearest_neighbours_Å": {"Si": [2.55], "Mo": [2.91, 2.91]}, "bader_charge_e": -0.54, "largest_move_of_a_film_atom_Å": 0.25, "it_and_its_neighbours_Å": "Br 0.00 0.00 1.81; Si 0.76 -1.33 -0.22; Mo 1.97 1.02 -0.07; Mo -1.88 -1.19 -0.07"}}, {"site_under_the_outermost_atoms_Å": 2.3, "the_guest_lies": "in the site", "formation_energy_eV": {"rev-vdW-DF2": 3.53, "RPBE": 4.41, "BEEF-vdW": 4.15, "r²SCAN+rVV10": 4.16, "range": "0.88 eV, 22% of their mean size", "signs": "agree"}, "energy_over_that_at_4.5_Å_eV": {"rev-vdW-DF2": -0.29, "RPBE": -0.26, "BEEF-vdW": -0.26, "r²SCAN+rVV10": -0.28, "range": "0.03 eV, 11% of their mean size", "signs": "agree"}, "in_rev-vdW-DF2": {"move_off_the_site_Å": 0.09, "height_over_the_clean_face's_outermost_atoms_Å": -2.17, "nearest_neighbours_Å": {"Mo": [2.47, 2.61, 2.61, 2.61, 2.76], "Si": [2.74, 2.74, 2.74, 2.81, 2.9]}, "bader_charge_e": -0.51, "largest_move_of_a_film_atom_Å": 0.37, "it_and_its_neighbours_Å": "Br 0.00 0.00 -2.17; Mo 0.67 -1.17 -0.11; Mo 2.61 -0.02 -2.29; Mo -1.29 -2.27 -2.29; Mo -1.30 2.26 -2.29; Si 1.37 -2.37 -2.22; Si -2.74 -0.03 -2.23; Si 1.40 2.36 -2.23; Mo 0.67 -1.16 -4.59; Si -0.67 1.16 -4.64; Si -0.72 1.24 0.35"}}, {"site_under_the_outermost_atoms_Å": 4.5, "the_guest_lies": "in the site", "formation_energy_eV": {"rev-vdW-DF2": 3.83, "RPBE": 4.67, "BEEF-vdW": 4.4, "r²SCAN+rVV10": 4.45, "range": "0.84 eV, 19% of their mean size", "signs": "agree"}, "in_rev-vdW-DF2": {"move_off_the_site_Å": 0.05, "height_over_the_clean_face's_outermost_atoms_Å": -4.5, "nearest_neighbours_Å": {"Mo": [2.59, 2.62, 2.63, 2.63, 2.69], "Si": [2.74, 2.74, 2.74, 2.77, 2.78]}, "bader_charge_e": -0.5, "largest_move_of_a_film_atom_Å": 0.18, "it_and_its_neighbours_Å": "Br 0.00 0.00 -4.50; Mo 0.66 -1.14 -2.26; Mo -1.31 2.27 -4.54; Mo -1.31 -2.28 -4.54; Mo 2.63 -0.01 -4.54; Mo 0.66 -1.15 -6.84; Si 1.37 -2.37 -4.50; Si -2.74 -0.03 -4.52; Si 1.40 2.36 -4.52; Si -0.68 1.17 -6.91; Si -0.67 1.17 -2.07"}}], "run_times": ["rev-vdW-DF2 single points on a crystal at several volumes in VASP, 2 runs (2 to 3 atoms): 395 to 444 s each on 16 vCPUs (AMD EPYC).", "RPBE single points on a crystal at several volumes in VASP, 2 runs (2 to 3 atoms): 23 to 72 s each on 16 vCPUs (AMD EPYC).", "BEEF-vdW single points on a crystal at several volumes in VASP, 2 runs (2 to 3 atoms): 395 to 454 s each on 16 vCPUs (AMD EPYC).", "r²SCAN+rVV10 single points on a crystal at several volumes in VASP, 2 runs (2 to 3 atoms): 367 to 568 s each on 16 vCPUs (AMD EPYC).", "a search with the learned potential PET-MAD, 4 runs (54 atoms): 43 to 63 s each on 16 vCPUs (AMD EPYC).", "rev-vdW-DF2 relaxation of a slab in VASP, with the learned potential PET-MAD choosing the steps, 5 runs (54 atoms): 353 to 783 s each on 16 vCPUs (AMD EPYC, Intel Xeon).", "rev-vdW-DF2 single point on a slab in VASP, with Bader's charges by critic2, 4 runs (54 atoms): 416 to 818 s each on 16 vCPUs (AMD EPYC, Intel Xeon).", "RPBE, BEEF-vdW and r²SCAN+rVV10 single points on a slab in VASP, 4 runs (54 atoms): 2,159 to 2,520 s each on 16 vCPUs (AMD EPYC, Intel Xeon).", "rev-vdW-DF2 test for spin in VASP, 4 runs (54 atoms): 981 to 5,185 s each on 16 vCPUs (AMD EPYC, Intel Xeon).", "rev-vdW-DF2 relaxation of a molecule, and its single points in four functionals, in VASP, 2 runs (2 atoms): 132 to 145 s each on 16 vCPUs (AMD EPYC)."]}